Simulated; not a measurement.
{"formula": "LiTaO3", "space_group": "R3c", "property": "a dopant's or impurity's charge states, levels and formation energy", "of": {"defect": "Gd on Ta's site"}, "series": ["Guests on Ta's site in LiTaO3 (R3c)", "Gd on Ta's site in different crystals"], "results": {"r²SCAN": {"method": {"name": "r²SCAN supercell at one k-point, searched from several starting structures in PBEsol, corrected for its size, and set against HSE06's band edges, with the energies of the states that are stable or nearly so from a larger supercell of 190 atoms, with the 4f electrons of Gd held in the core, as many as Gd³⁺ has", "program": "VASP 6.6.1 for the supercells and the alignment of the band edges, and our DFT code for the host's permittivities, gap in HSE06 and competing phases, with our own scripts for the search, the relaxations and the size correction", "known_error": "As it's run here, against 16 measured levels of s and p elements on a site (12 in Si or Ge), this method was 0.09 eV off on average, or 7% of the gap (34% at worst), where guessing mid-gap is 31% off. That passed our mark. It gave no value for 2 more. The tests of the method as it's run here weren't blind: the calculation, and our rules for which values count, were refined after results on those cases had been seen, though nothing was fitted to them. Any level at which the 4f shell of Gd gains or loses an electron is missing, and so is any charge that needs one. Localised holes have come out as much as 0.8 eV too deep, which for Zn in Ga₂O₃ was 108% of the measured depth. Formation energies were checked only for 8 interstitial 3d metals in Si, and were 0.43 eV (16%) from measured ones on average, and mostly too low.", "formation_energies": "They are VASP's, all raised by 0.37 eV, which is our DFT code's difference from it on single points at a charge of −2, each with its own elements. That is because VASP's PAW files here are lighter. At a charge of +2 the shifted energy still lies about 0.14 eV above our DFT code's. The codes' difference can change with the guest's valence and bonds, so at another charge most of that shift may not apply."}, "values": {"host_band_gap_in_HSE06_eV": 5.44, "stable_charges": [2, -1, -2], "further_charges_may_be_stable": true, "transition_levels": [{"charges": "+2/-1", "rests_on": "the carrier's orbital in the distorted cell without it, which avoids self-interaction", "above_valence_band_eV": 1.18, "below_conduction_band_eV": 4.25}, {"charges": "-1/-2", "rests_on": "the carrier's orbital in the distorted cell without it, which avoids self-interaction", "above_valence_band_eV": 1.35, "below_conduction_band_eV": 4.09, "kind": "hole localised at the defect"}], "formation_energy_with_fermi_level_at_valence_band_top_eV": {"+2": 2.43, "+1": 3.93, "-1": 5.98, "-2": 7.33}, "formation_energy_with_fermi_level_in_mid_gap_eV": 1.89, "growth_for_these_energies": {"favours_the_defect": "most", "chemical_potentials_from_elements_at_0_K_eV": {"Gd": -8.29, "Ta": -8.49}, "in_equilibrium_with": ["O₂ gas at 1000 K and 1 bar", "solid Li₃TaO₄ (structure from our own calculations)", "solid GdTaO₄ from the Materials Project"]}, "unpaired_electrons_outside_4f_shells": {"+2": 0, "-1": 1, "-2": 0}, "capture_of_a_carrier": {"charge_before": 2, "captures": "electron", "zero_phonon_line_eV": 3.94, "relaxation_energy_eV": 3.34, "classical_barrier_to_nonradiative_capture_eV": 0.03, "emission_peak_if_radiative_eV": null, "emission_width_at_300_K_eV": null}}, "bader_charges": {"method": "Bader's partition of r²SCAN's density in our DFT code, on VASP's structures and spins, in units of e. They are usually much smaller than formal charges.", "by_the_cell's_charge": {"+2": {"guest": 2.21, "atom_that_it_replaces": 3.05, "nearest_neighbours": [{"element": "O", "count": 6, "mean_charge": -1.02, "in_the_perfect_crystal": -1.32}]}, "−2": {"guest": 2.2, "atom_that_it_replaces": 3.05, "nearest_neighbours": [{"element": "O", "count": 6, "mean_charge": -1.33, "in_the_perfect_crystal": -1.32}]}}}, "second_code": {"method": "Our DFT code repeated the stable states in r²SCAN as single points on VASP's structures and spins, with its own PAW files and its own energies of the elements. It then searched each for a lower electronic state, with the spin free and the atoms held. The structures, the band edges, any change in a larger supercell and any hydrogen-like estimate are taken from the first calculation, so those aren't checked. For a localised carrier only the closed shell at its structure was repeated, since its energy is taken from that.", "levels_above_valence_band": {"(+2/−1)": {"VASP_eV": 1.18, "dft_eV": 1.24, "difference_as_percent_of_the_gap": 1.0}, "(−1/−2)": {"VASP_eV": 1.35, "dft_eV": 1.33, "difference_as_percent_of_the_gap": -0.3}}, "formation_energy_from_the_elements_in_mid_gap": {"VASP_eV": 1.72, "dft_eV": 2.09, "difference_as_percent": 21.5}, "search_by_charge": {"+2": "It found no state more than 0.05 eV lower.", "−2": "It found no state more than 0.05 eV lower."}}}, "HSE06": {"method": {"name": "HSE06 supercell at one k-point, with the atoms relaxed from where r²SCAN left them after a search in PBEsol, and also from where the other hybrid did, and corrected for its size, with r²SCAN's changes of energy in a larger supercell of 190 atoms, with the 4f electrons of Gd held in the core, as many as Gd³⁺ has", "program": "Our DFT code, after the semilocal runs in VASP 6.6.1, with our own scripts for the search, the relaxations and the size correction", "known_error": "As it's run here, against 18 measured levels of s and p elements on a site (13 in Si or Ge), this method was 0.08 eV off on average, or 9% of the gap (36% at worst), and mostly too high, where guessing mid-gap is 32% off. That passed our mark. The tests of the method as it's run here weren't blind: the calculation, and our rules for which values count, were refined after results on those cases had been seen, though nothing was fitted to them. Any level at which the 4f shell of Gd gains or loses an electron is missing, and so is any charge that needs one. It usually binds a localised hole less deeply than the study in r²SCAN does."}, "values": {"host_band_gap_eV": 5.43, "stable_charges": [3, 2, -2], "further_charges_may_be_stable": true, "transition_levels": [{"charges": "+3/+2", "above_valence_band_eV": 0.9, "below_conduction_band_eV": 4.53}, {"charges": "+2/-2", "above_valence_band_eV": 1.36, "below_conduction_band_eV": 4.07}]}}, "DD-RSH-CAM": {"method": {"name": "DD-RSH-CAM supercell at one k-point, with the atoms relaxed from where r²SCAN left them after a search in PBEsol, and also from where the other hybrid did, and corrected for its size, with r²SCAN's changes of energy in a larger supercell of 190 atoms, with the 4f electrons of Gd held in the core, as many as Gd³⁺ has", "program": "Our DFT code, after the semilocal runs in VASP 6.6.1, with our own scripts for the search, the relaxations and the size correction", "known_error": "As it's run here, against 16 measured levels of s and p elements on a site (13 in Si or Ge), this method was 0.10 eV off on average, or 10% of the gap (42% at worst), and mostly too high, where guessing mid-gap is 31% off. That passed our mark. It gave no value for 2 more. The tests of the method as it's run here weren't blind: the calculation, and our rules for which values count, were refined after results on those cases had been seen, though nothing was fitted to them. Any level at which the 4f shell of Gd gains or loses an electron is missing, and so is any charge that needs one. Localised holes have come out over 1 eV too deep, which for Li in MgO is over 150% of the measured depth."}, "values": {"host_band_gap_eV": 6.54, "stable_charges": [3, 2, -2], "further_charges_may_be_stable": true, "transition_levels": [{"charges": "+3/+2", "above_valence_band_eV": 1.94, "below_conduction_band_eV": 4.6}, {"charges": "+2/-2", "above_valence_band_eV": 2.16, "below_conduction_band_eV": 4.38}]}}}, "formation_energy_from_the_elements_in_mid_gap": {"about": "The guest comes from its element at 0 K, and any atom that it replaces returns to its own, so no compound limits their chemical potentials. The Fermi level is in the middle of HSE06's gap, and each method has its own lowest charge there. The elements have r²SCAN's structures and magnetic orders in each method, but for weak moments and moves worth under 0.05 eV, and any change that r²SCAN found in a larger supercell is added in each. Unless it's noted otherwise, the r²SCAN and rev-vdW-DF2 values are VASP's, shifted by our DFT code's difference from it on single points in r²SCAN. The HSE06 value comes from the same code and supercells as its levels, with no dispersion forces. The rev-vdW-DF2 value comes from single points in VASP on r²SCAN's structures and spins, at each charge within 0.5 eV of the lowest in r²SCAN. HSE06's and rev-vdW-DF2's formation energies haven't been checked against measurements. HSE06's value rests on elemental Ta, and a hybrid is poorly suited to a metal with partly filled d bands. The shift of VASP's values is 0.37 eV upwards. The 4f electrons of Gd are held in the core, in the metal too, which may move all these values alike by some tenths of an eV.", "r²SCAN": {"program": "VASP, shifted towards our DFT code", "charge": -2, "energy_eV": 2.09}, "HSE06": {"program": "our DFT code", "charge": -2, "energy_eV": 2.21, "by_charge_with_fermi_level_at_valence_band_top_eV": {"+3": 1.31, "+2": 2.21, "−2": 7.64}}, "rev-vdW-DF2": {"program": "VASP, shifted towards our DFT code", "charge": -2, "energy_eV": 2.05}, "agreement": {"on_the_sign": "they agree", "spread_eV": 0.16, "spread_as_percent_of_the_mean_size": 8}}, "explaining_quantities": {"about": "These are for the first supercell, and the charges that came out stable, except those whose energy is only an estimate. Each functional relaxes from the last one's structure, and stops once it's predicted to gain under 8 meV more (16 in r²SCAN, after its first step), so distances may be a few hundredths of an Å off its own minimum, or still the last one's. One k-point can split bonds that should be equal, by as much as 6% for a soft centre in a narrow gap, and so a splitting of that size doesn't show a real distortion. A guest's move off its site may be false too. Orbitals are Kohn–Sham ones at the supercell's one k-point, which misses the band edges, and count from that functional's own valence-band top with no correction for the cell's charge, so they aren't transition levels. The nearest atoms needn't all be bonded.", "host_band_edges_on_r²SCAN's_structure_with_the_mean_potentials_aligned": {"r²SCAN": {"valence_band_top_eV": 0.0, "conduction_band_bottom_eV": 4.33}, "HSE06": {"valence_band_top_eV": -0.72, "conduction_band_bottom_eV": 4.71}}, "host_static_permittivity_in_r²SCAN_principal_values": [34.2, 39.5, 39.5], "r²SCAN": {"moments_and_shares": "within VASP's atomic spheres", "nearest_atoms_of_the_replaced_atom_Å": {"O": [1.92, 1.92, 1.92, 2.06, 2.07, 2.07]}, "by_charge": {"+2": {"nearest_atoms_Å": {"O": [2.12, 2.17, 2.18, 2.25, 2.38, 2.5]}, "guest_off_its_site_Å": 0.11, "largest_move_of_a_host_atom_Å": 2.06, "the_cell's_moment_μB": 0, "highest_filled_orbital": {"eV": 0.07, "percent_on_the_guest": 1}, "lowest_empty_orbital": {"eV": 3.72, "percent_on_the_guest": 3}}, "-1": {"nearest_atoms_Å": {"O": [2.16, 2.16, 2.24, 2.25, 2.26, 2.26]}, "guest_off_its_site_Å": 0.04, "largest_move_of_a_host_atom_Å": 0.41, "percent_of_the_trapped_carrier_on_the_guest": 8}, "-2": {"nearest_atoms_Å": {"O": [2.16, 2.17, 2.17, 2.29, 2.29, 2.29]}, "guest_off_its_site_Å": 0.08, "largest_move_of_a_host_atom_Å": 0.31, "the_cell's_moment_μB": 0, "highest_filled_orbital": {"eV": 0.12, "percent_on_the_guest": 5}, "lowest_empty_orbital": {"eV": 4.39, "percent_on_the_guest": 0}}}}, "HSE06": {"moments_and_shares": "Hirshfeld's and Voronoi's, in our DFT code", "nearest_atoms_of_the_replaced_atom_Å": {"O": [1.91, 1.91, 1.91, 2.06, 2.06, 2.07]}, "by_charge": {"+4": {"is_settled": false, "nearest_atoms_Å": {"O": [2.09, 2.14, 2.21, 2.32, 2.4, 2.57]}, "guest_off_its_site_Å": 0.2, "largest_move_of_a_host_atom_Å": 1.87, "the_cell's_moment_μB": 2, "moment_on_the_guest_μB": 0.02, "highest_filled_orbital": {"eV": 0.02, "percent_on_the_guest": 0}, "lowest_empty_orbital": {"eV": 2.31, "percent_on_the_guest": 1}}, "+3": {"nearest_atoms_Å": {"O": [2.1, 2.16, 2.19, 2.32, 2.38, 2.51]}, "guest_off_its_site_Å": 0.14, "largest_move_of_a_host_atom_Å": 2.08, "the_cell's_moment_μB": 1, "moment_on_the_guest_μB": 0.02, "highest_filled_orbital": {"eV": 0.01, "percent_on_the_guest": 1}, "lowest_empty_orbital": {"eV": 2.41, "percent_on_the_guest": 2}}, "+2": {"nearest_atoms_Å": {"O": [2.11, 2.17, 2.19, 2.26, 2.39, 2.52]}, "guest_off_its_site_Å": 0.11, "largest_move_of_a_host_atom_Å": 2.09, "the_cell's_moment_μB": 0, "highest_filled_orbital": {"eV": 0.08, "percent_on_the_guest": 1}, "lowest_empty_orbital": {"eV": 5.52, "percent_on_the_guest": 4}}, "-2": {"nearest_atoms_Å": {"O": [2.17, 2.17, 2.17, 2.29, 2.29, 2.29]}, "guest_off_its_site_Å": 0.06, "largest_move_of_a_host_atom_Å": 0.31, "the_cell's_moment_μB": 0, "highest_filled_orbital": {"eV": 0.12, "percent_on_the_guest": 2}, "lowest_empty_orbital": {"eV": 5.55, "percent_on_the_guest": 0}}}}, "DD-RSH-CAM": {"moments_and_shares": "Hirshfeld's and Voronoi's, in our DFT code", "nearest_atoms_of_the_replaced_atom_Å": {"O": [1.9, 1.9, 1.91, 2.06, 2.06, 2.06]}, "by_charge": {"+4": {"is_settled": false, "nearest_atoms_Å": {"O": [2.09, 2.15, 2.21, 2.33, 2.4, 2.61]}, "guest_off_its_site_Å": 0.18, "largest_move_of_a_host_atom_Å": 1.89, "the_cell's_moment_μB": 2, "moment_on_the_guest_μB": 0.02, "highest_filled_orbital": {"eV": 0.03, "percent_on_the_guest": 1}, "lowest_empty_orbital": {"eV": 4.25, "percent_on_the_guest": 1}}, "+3": {"nearest_atoms_Å": {"O": [2.12, 2.15, 2.19, 2.34, 2.38, 2.53]}, "guest_off_its_site_Å": 0.15, "largest_move_of_a_host_atom_Å": 2.11, "the_cell's_moment_μB": 1, "moment_on_the_guest_μB": 0.01, "highest_filled_orbital": {"eV": -0.01, "percent_on_the_guest": 1}, "lowest_empty_orbital": {"eV": 4.36, "percent_on_the_guest": 2}}, "+2": {"nearest_atoms_Å": {"O": [2.12, 2.16, 2.2, 2.26, 2.38, 2.53]}, "guest_off_its_site_Å": 0.09, "largest_move_of_a_host_atom_Å": 2.11, "the_cell's_moment_μB": 0, "highest_filled_orbital": {"eV": 0.09, "percent_on_the_guest": 1}, "lowest_empty_orbital": {"eV": 6.68, "percent_on_the_guest": 4}}, "-2": {"nearest_atoms_Å": {"O": [2.18, 2.18, 2.18, 2.29, 2.29, 2.29]}, "guest_off_its_site_Å": 0.05, "largest_move_of_a_host_atom_Å": 0.32, "the_cell's_moment_μB": 0, "highest_filled_orbital": {"eV": 0.11, "percent_on_the_guest": 1}, "lowest_empty_orbital": {"eV": 6.67, "percent_on_the_guest": 0}}}}}, "structure": {"host": {"relaxed_in": "r²SCAN", "relaxed_by": "our DFT code", "cell": {"a": 5.137, "c": 13.801}, "sites": [["Li", "6a", 0, 0, 0], ["Ta", "6a", 0, 0, 0.2171], ["O", "18b", 0.0471, 0.3436, 0.286]], "starting_structure": "a measured one from the Crystallography Open Database"}, "defect_in_r²SCAN": {"supercell_vectors_Å": [[5.137, -8.898, 0.0], [-5.137, -8.898, 0.0], [-5.137, -2.966, -9.201]], "the_16_nearest_atoms_from_the_guest_by_charge_Å": {"+2": [["O", -0.76, 1.73, 0.95], ["O", 0.97, 1.27, -1.46], ["O", 1.95, -0.21, 0.96], ["O", -1.57, 0.01, -1.61], ["O", 0.96, -1.8, -1.22], ["O", 0.63, -2.42, 0.07], ["Li", 0.16, 2.92, -0.77], ["Li", -0.02, 0.04, -3.16], ["Li", -2.6, -1.58, -1.14], ["Li", 2.89, -1.49, -0.71], ["Li", -2.55, 1.47, 1.6], ["O", -3.27, -0.28, 0.83], ["Li", 2.65, 1.53, 1.49], ["O", 1.84, -2.9, 0.71], ["O", -1.82, 0.0, 3.11], ["O", 1.58, 3.14, 0.87]], "-1": [["O", -0.77, 1.77, 0.97], ["O", 1.92, -0.17, 0.97], ["O", 0.92, 1.41, -1.47], ["O", -1.09, -1.71, 0.95], ["O", -1.68, 0.08, -1.51], ["O", 0.79, -1.49, -1.51], ["Li", -0.01, -0.01, -2.97], ["Li", 2.6, -1.47, -0.7], ["Li", -0.01, 3.0, -0.7], ["Li", -2.6, -1.51, -0.86], ["Li", -2.57, 1.51, 1.58], ["Li", 2.61, 1.52, 1.6], ["Li", 0.1, -3.09, 1.62], ["O", -3.44, -0.19, 0.93], ["O", 1.94, -2.9, 0.9], ["O", -1.84, 0.06, 3.16]], "-2": [["O", 1.94, -0.16, 0.95], ["O", -0.83, 1.77, 0.94], ["O", -1.12, -1.6, 0.94], ["O", 0.91, 1.42, -1.55], ["O", -1.69, 0.08, -1.54], ["O", 0.77, -1.5, -1.55], ["Li", 0.0, 0.0, -2.97], ["Li", -2.55, -1.51, -0.75], ["Li", 2.58, -1.46, -0.75], ["Li", -0.03, 2.96, -0.76], ["Li", 0.01, -3.02, 1.53], ["Li", 2.61, 1.52, 1.55], ["Li", -2.61, 1.5, 1.56], ["O", 1.91, -2.9, 0.87], ["O", 1.56, 3.1, 0.88], ["O", -3.47, -0.2, 0.88]]}}}, "notes": {"on all the methods": ["Charges from +4 to −2 were calculated, in a supercell of 80 atoms whose images lie 10.3 Å apart. There, at one mean-value k-point, away from Γ, VASP relaxed 121 defect structures with PBEsol, and then, with r²SCAN, the best at each charge that the defect held. A relaxation stops, often at its first step in the second functional, once it is predicted to gain under 4 meV more in the first or 8 meV in the second (16 after its first step), and that gain is counted. One that runs out of steps may have up to 50 meV left. The size correction (after Kumagai and Oba) uses a static permittivity of 34 to 39 by axis. Of the structures in PBEsol, 68 began from random distortions, at charges of +4, +3, +2, +1, 0, −1 and −2, and 28 of these came to no usable end. Where PBEsol left other forms near the best there, the lowest few were relaxed in r²SCAN too. That stage found no clearly lower state that is counted.", "This Gd has no valence electron left to give once the defect's charge is −2, so at +2 the further holes are on the host's atoms.", "Only the nearest neighbours are listed, so longer bonds may be left out.", "Every value leaves out spin–orbit coupling, which in r²SCAN narrows the host's gap by 0.12 eV (3%).", "The host was relaxed with its symmetry kept. On a coarser k-mesh that both codes took, VASP's gap with the supercell's PAW files differs from our DFT code's in HSE06 by −0.098 eV (−1.8%), and in DD-RSH-CAM by −0.198 eV (−3.0%). The conduction-band bottom is set by our DFT code's gap, so depths below it from VASP's cells would change by as much against VASP's own.", "DD-RSH-CAM's share of exact exchange comes from the electronic permittivity in r²SCAN, and wasn't made self-consistent. Fitted to the screening in the random-phase approximation on r²SCAN's bands, its inverse range is 1.42 Å⁻¹.", "The search can still miss a lower structure. In 91 settled defects of a random sample, twelve further random starting structures at each charge that they held lowered the least energy at some Fermi level by over 0.1 eV in 11, in r²SCAN's first supercell. The median of those falls was 0.4 eV (17% of the gap), and the largest 1.9 eV. Counting unstable charges too, 27 of 424 states fell by over 0.1 eV. This record's values include no such further random structures.", "To scale any error here, 0.1 eV is 1.8% of this crystal's gap in HSE06. The tests and other runs of ours that the methods' notes cite mostly used earlier builds of the programs."], "on r²SCAN": ["Aligned by the mean electrostatic potential, HSE06's valence-band top lies 0.72 eV below r²SCAN's, and its conduction-band bottom 0.38 eV above r²SCAN's, whose gap is 4.33 eV with the supercell's settings. Unless it is said below, a deep level stays put while those edges move, so its depth changes by that edge's shift.", "With r²SCAN, VASP also relaxed the states that are stable or nearly so in a larger supercell, of 190 atoms whose images lie 13.7 Å apart, and corrected them likewise. That changed their energies by +0.11 eV at +2, −0.01 eV at +1, 0.00 eV at 0, −0.05 eV at −1, −0.05 eV at −1 with the hole trapped and −0.06 eV at −2. The results include those changes, while the structures and the relaxation that follows a capture are the first cell's. Any other charge takes the change of the nearest one that was repeated without a trapped carrier. Counting from the valence-band top, the first cell alone gave (+2/−1) at 1.24 eV; (−1/−2) at 1.35 eV.", "The level (+2/−1) takes more than one electron at once (negative U), and there the charge +1 lies 0.31 eV higher and 0 lies 0.47 eV higher. At the level (−1/−2) the hole is localised on a single O (one with 1 Gd, 2 Li and 1 Ta neighbours). Its energy is taken from the orbital that it empties, in the distorted cell with that orbital filled, since r²SCAN would spread it out, and moves with the valence-band top from r²SCAN to HSE06.", "At a charge of −2, it has 6 O at 2.16 to 2.29 Å, where Ta had 6 O at 1.91 to 2.07 Å. At a charge of +2, it has 6 O at 2.12 to 2.50 Å, where Ta had 6 O at 1.91 to 2.07 Å, and one O atom has moved 2.1 Å off its site, and two O have formed a bond of 1.45 Å. At a charge of −1 the defect has the localised hole. 62% of its orbital is on one O, with 17% on another O and 8% on one Gd nearby. The first O's 2 bonds to Li, of 1.90 to 2.22 Å, lengthen by between 0.03 and 0.15 Å, its bond to Ta, of 1.90 Å, lengthens by 0.18 Å, and its bond to Gd, of 2.17 Å, lengthens by 0.08 Å.", "At a charge of 0 it or the atoms near it can rearrange, but the best such structure that was found misses being stable by 0.47 eV where it comes nearest: it has 6 O at 2.11 to 2.39 Å, where Ta had 6 O at 1.91 to 2.07 Å, and one O atom has moved 1.8 Å off its site, and two O have formed a bond of 1.51 Å.", "At a charge of +2 the defect can capture an electron from the conduction-band bottom, which frees 3.94 eV. The atoms then move, by 5.6 amu^½ Å in mass-weighted distance, and give 3.34 eV to phonons, so the emission peaks at 0.60 eV. Of that relaxation, 0.38 eV is the correction for the cell's size, mostly for the ions' polarisation beyond it. The motion and its forces are only those within the cell. By the forces that set off that motion, the phonons' mean energy is 46 meV, and so the Huang–Rhys factor is 73. That makes the band 0.92 eV wide at half its height in the cold, and 1.09 eV at 300 K. The two states' parabolas cross 0.03 eV up, which is the classical barrier to capture without light. Any error in HSE06's gap passes into these energies. This capture is at the level (+2/+1), 1.49 eV above the valence-band top and 3.94 eV below the conduction-band bottom. That isn't among the levels above, since the state at a charge of +1 misses being stable by 0.31 eV where it comes nearest. In that state, with one unpaired electron and 43% of the atoms' spin on one O, it has 6 O at 2.10 to 2.38 Å, where Ta had 6 O at 1.91 to 2.07 Å, and one O atom has moved 1.9 Å off its site, and two O have formed a bond of 1.42 Å. Stiff modes rule the phonons' mean energy, so the Huang–Rhys factor is a lower bound. This isn't the light of a transition within Gd's own d or f shells, which wasn't calculated. By these energies so much of what the capture frees goes to phonons that it would hardly give light, so its peak and width are only for information. In our tests of an earlier version of this method in GaN, emission peaks were 0.15 to 0.9 eV too low, or 4 to 26% of its gap.", "The 4f electrons of Gd are held in the core, so any band edge, level or trapping that they would bring is left out.", "These further numbers aren't settled. A state at a charge of +3 isn't counted, since this method can't put a further, loosely held hole on the same footing as the trapped first one. If it is counted, then by r²SCAN's own states, at +4, +3, +2, +1, 0, −1 and −2, without the trapped one, (+3/+2) lies 0.87 eV above the valence-band top.", "By this method a hole also traps itself in the perfect crystal, by 0.79 eV, so no more than the rest of its depth binds it to the defect.", "O₂ is taken as no richer than at 1000 K and 1 bar, and all else is at 0 K. With the Fermi level less than 1.77 eV below the conduction-band bottom its energy is below zero, so it would form until it had pushed the Fermi level back.", "In such a compound of Ta, HSE06's gap may be too wide as well as too narrow, and the levels' depths err with it. The edges' error also passes into the formation energies of charged states, and of those with a shallow or localised carrier.", "At a charge of +2, some of the holes are in a bond between the host's own O atoms. In r²SCAN the lowest such bond that we found in the perfect crystal, calculated likewise, has its own level (+2/0) 0.78 eV above the valence-band top. To move two of the defect's holes into one far away would cost 1.28 eV at +2. The perfect crystal wasn't tried with several such bonds, which may attract each other, so a level at which a second one forms may still be the host's.", "The chemical potentials rest on energies at 0 K in r²SCAN, by our DFT code, of the elements, the host and any competing phases, each relaxed within its symmetry and searched for lower magnetic states in small cells. Those phases were picked from lists of known and predicted crystals by earlier calculations and learned potentials' estimates, so one may have been missed. Unmeasured cells that seem to be only the host with a little of the guest weren't counted.", "In our DFT code's runs too the 4f electrons of Gd were held in the core, which can put a potential that is counted from the metal some tenths of an eV off.", "Between the charges +2 and −2 this Gd's Bader charge changes by only 0.01 e, so the carriers that make that difference probably lie mostly on the host's atoms."], "on HSE06": ["Our DFT code then relaxed the perfect cell and ten of the defect's structures in HSE06, on the same lattice. The perfect cell's atoms moved by up to 0.02 Å, which gained 0.08 eV, and the defect's structures were given the same moves beforehand. The valence-band top and the gap of 5.43 eV are HSE06's by our DFT code for the crystal's own cell, whose atoms were relaxed likewise, but on a k-mesh and with its symmetry kept. That narrowed the gap by 0.01 eV.", "At a charge of +4 the last holes include some on the host's atoms, up to 4.7 Å from the guest. Their level of 0.24 eV is hardly deeper, if at all, than that of a hole in the perfect crystal, which we estimate at 0.59 eV. So that charge isn't counted. Whether a charge more positive than +3 is stable isn't known.", "At each structure's end our DFT code searched for a lower electronic state, with the net spin free. The atoms were held in that search, so it can miss a state that is lower only once they have moved. For the states that count it found none more than 0.03 eV lower.", "At a charge of +4 the defect was also relaxed from the structure and spin that it has in DD-RSH-CAM, which gave no clearly lower state that it holds tightly. At a charge of −1 the defect was also relaxed from the structure and spin that it has in DD-RSH-CAM, which gave no clearly lower state that it holds tightly.", "With r²SCAN, VASP also relaxed the states that are stable or nearly so in a larger supercell, of 190 atoms whose images lie 13.7 Å apart, and corrected them likewise. That changed their energies by +0.11 eV at +2, −0.01 eV at +1, 0.00 eV at 0, −0.05 eV at −1 and −0.06 eV at −2. HSE06 wasn't run in that cell, and its energies at those charges are given the same changes. Any other charge takes the change of the nearest one that was repeated without a trapped carrier. Where its own hole is spread and not trapped, that state takes the change of the one without it.", "As the Fermi level rises through the gap, the defect's charge seems to go from +4 to +3, then +2, then −2. (+4/+3) isn't settled, and came out 0.24 eV above the valence-band top and 5.19 eV below the conduction-band bottom. (+3/+2) lies 0.90 eV above the valence-band top and 4.53 eV below the conduction-band bottom. (+2/−2) lies 1.36 eV above the valence-band top and 4.07 eV below the conduction-band bottom. It takes more than one electron at once (negative U), and there the charge +1 lies 0.25 eV higher, 0 lies 0.37 eV higher and −1 lies 0.23 eV higher.", "Counting from the valence-band top, the study from r²SCAN's energies, in HSE06's gap of 5.44 eV on r²SCAN's structure, has (+2/−1) at 1.18 eV; (−1/−2) at 1.35 eV. That study's energy at a charge of −1 isn't plain r²SCAN's, whose self-interaction tends to spread a carrier. The trapped hole's energy is taken from its orbital, as calculated in the same structure without that carrier.", "At a charge of −2, it has 6 O at 2.17 to 2.29 Å, where Ta had 6 O at 1.90 to 2.07 Å. At a charge of +2, it has 6 O at 2.11 to 2.52 Å, where Ta had 6 O at 1.90 to 2.07 Å, and one O atom has moved 2.1 Å off its site, and two O have formed a bond of 1.40 Å. At a charge of +3, with one unpaired electron and 80% of the atoms' spin on one O, it has 6 O at 2.10 to 2.51 Å, where Ta had 6 O at 1.90 to 2.07 Å, and one O atom has moved 2.1 Å off its site, and two O have formed a bond of 1.40 Å. At a charge of +4, with two unpaired electrons and 79% of the atoms' spin on two O, it has 5 O at 2.09 to 2.40 Å, where Ta had 6 O at 1.90 to 2.07 Å (of which 1 O is now 2.57 Å away), and one O atom has moved 1.9 Å off its site, and two O have formed a bond of 1.41 Å.", "At a charge of 0 it can rearrange, but the best such structure that was found misses being stable by 0.37 eV where it comes nearest: it has 6 O at 2.11 to 2.39 Å, where Ta had 6 O at 1.90 to 2.07 Å, and one O atom has moved 1.8 Å off its site, and two O have formed a bond of 1.47 Å.", "The defect's own relaxation in HSE06 gained 0.69 eV at +4, 0.15 eV at +3, 0.12 eV at +2, 0.29 eV at +1, 0.04 eV at 0, 0.05 eV at −1 and 0.02 eV at −2. With self-interaction taken out, the study in r²SCAN traps a hole 1.35 eV from the valence-band top, at a charge of −1. Methods can differ by half an eV or more on such a carrier, even on one structure.", "The following capture's numbers are only for information, and aren't settled, since one of its two states isn't counted as stable. At a charge of +2 the defect can capture an electron from the conduction-band bottom, which frees 3.82 eV. The atoms then move, by 6.8 amu^½ Å in mass-weighted distance, and give 3.79 eV to phonons, so the emission peaks at 0.03 eV. Of that relaxation, 0.38 eV is the correction for the cell's size, mostly for the ions' polarisation beyond it. The motion and its forces are only those within the cell. By the forces that set off that motion, the phonons' mean energy is 23 meV, and so the Huang–Rhys factor is 164. That makes the band 0.70 eV wide at half its height in the cold, and 1.08 eV at 300 K. The two states' parabolas cross 0.00 eV up, which is the classical barrier to capture without light. Any error in HSE06's gap passes into these energies. This capture is at the level (+2/+1), 1.61 eV above the valence-band top and 3.82 eV below the conduction-band bottom. That isn't among the levels above, since the state at a charge of +1 misses being stable by 0.25 eV where it comes nearest. In that state, with one unpaired electron and 89% of the atoms' spin on two O, it has 6 O at 2.08 to 2.36 Å, where Ta had 6 O at 1.90 to 2.07 Å, and lies 0.3 Å off the site, and one O atom has moved 1.4 Å off its site, and two O have formed a bond of 1.31 Å.", "The 4f electrons of Gd are held in the core, so any band edge, level or trapping that they would bring is left out. That near the valence-band top, and at so high a charge, (+4/+3) may not lie in the gap at all, given the error of the correction for the cell's size.", "In such a compound of Ta, HSE06's gap may be too wide as well as too narrow, and the levels' depths err with it.", "The search can miss holes that are trapped on separate anions, and the hybrid was given a further start for them only where its notes say so, on one choice of atoms. So a state with several holes may lie lower than any here, by some tenths of an eV or more, which would move or add levels on the valence band's side.", "At a charge of +3 or +2, some of the holes are in a bond between the host's own O atoms. In HSE06 the lowest such bond that we found in the perfect crystal, calculated likewise, has its own level (+2/0) 0.88 eV above the valence-band top. To move two of the defect's holes into one far away would cost 0.70 eV at +3 (by that bond's energy in the first supercell) and 1.32 eV at +2. The perfect crystal wasn't tried with several such bonds, which may attract each other, so a level at which a second one forms may still be the host's."], "on DD-RSH-CAM": ["Our DFT code then relaxed the perfect cell and ten of the defect's structures in DD-RSH-CAM, on the same lattice. The perfect cell's atoms moved by up to 0.04 Å, which gained 0.30 eV, and the defect's structures were given the same moves beforehand. The valence-band top and the gap of 6.54 eV are DD-RSH-CAM's by our DFT code for the crystal's own cell, whose atoms were relaxed likewise, but on a k-mesh and with its symmetry kept. That narrowed the gap by 0.01 eV. DD-RSH-CAM's share of exact exchange falls from 100% at short range to 22% at long range, which is the inverse of the crystal's electronic permittivity, and is half way between at 0.3 Å. Where a band edge is made of d levels whose shell isn't full, DD-RSH-CAM's gap can be far too wide: by 1 to 3 eV in the monoxides from MnO to NiO (Liu et al., 2020, J. Phys.: Condens. Matter 32, 015502). In our tests it is 0.7 eV too wide in TiO₂, whose shell is empty, and in LiCoO₂, whose cobalt has no moment, it is 6.5 eV where HSE06 gives 4.2.", "At a charge of +4 the last holes include some on the host's atoms, up to 4.7 Å from the guest. Their level of 1.30 eV is hardly deeper, if at all, than that of a hole in the perfect crystal, which we estimate at 1.61 eV. So that charge isn't counted. Whether a charge more positive than +3 is stable isn't known.", "At each structure's end our DFT code searched for a lower electronic state, with the net spin free. The atoms were held in that search, so it can miss a state that is lower only once they have moved. For the states that count it found none more than 0.03 eV lower.", "At a charge of +4 the defect was also relaxed from the structure and spin that it has in HSE06, which gave the state that counts, whose gain on relaxing is from there. At a charge of −1 the defect was also relaxed from the structure and spin that it has in HSE06, which gave no clearly lower state that it holds tightly.", "With r²SCAN, VASP also relaxed the states that are stable or nearly so in a larger supercell, of 190 atoms whose images lie 13.7 Å apart, and corrected them likewise. That changed their energies by +0.11 eV at +2, −0.01 eV at +1, 0.00 eV at 0, −0.05 eV at −1 and −0.06 eV at −2. DD-RSH-CAM wasn't run in that cell, and its energies at those charges are given the same changes. Any other charge takes the change of the nearest one that was repeated without a trapped carrier. Where its own hole is spread and not trapped, that state takes the change of the one without it.", "As the Fermi level rises through the gap, the defect's charge seems to go from +4 to +3, then +2, then −2. (+4/+3) isn't settled, and came out 1.30 eV above the valence-band top and 5.24 eV below the conduction-band bottom. (+3/+2) lies 1.94 eV above the valence-band top and 4.60 eV below the conduction-band bottom. (+2/−2) lies 2.16 eV above the valence-band top and 4.38 eV below the conduction-band bottom. It takes more than one electron at once (negative U), and there the charge +1 lies 0.18 eV higher, 0 lies 0.38 eV higher and −1 lies 0.04 eV higher.", "Counting from the valence-band top, the study from r²SCAN's energies, in HSE06's gap of 5.4 eV, has (+2/−1) at 1.18 eV; (−1/−2) at 1.35 eV. That puts (+2/−1) 4.25 eV and (−1/−2) 4.09 eV below HSE06's conduction-band bottom. That study's energy at a charge of −1 isn't plain r²SCAN's, whose self-interaction tends to spread a carrier. The trapped hole's energy is taken from its orbital, as calculated in the same structure without that carrier.", "At a charge of −2, it has 6 O at 2.18 to 2.29 Å, where Ta had 6 O at 1.90 to 2.07 Å. At a charge of +2, it has 6 O at 2.12 to 2.53 Å, where Ta had 6 O at 1.90 to 2.07 Å, and one O atom has moved 2.1 Å off its site, and two O have formed a bond of 1.39 Å. At a charge of +3, with one unpaired electron and 86% of the atoms' spin on one O, it has 6 O at 2.12 to 2.53 Å, where Ta had 6 O at 1.90 to 2.07 Å, and one O atom has moved 2.1 Å off its site, and two O have formed a bond of 1.38 Å. At a charge of +4, with two unpaired electrons and 85% of the atoms' spin on two O, it has 5 O at 2.09 to 2.40 Å, where Ta had 6 O at 1.90 to 2.07 Å (of which 1 O is now 2.61 Å away), and one O atom has moved 1.9 Å off its site, and two O have formed a bond of 1.39 Å.", "At a charge of 0 it can rearrange, but the best such structure that was found misses being stable by 0.38 eV where it comes nearest: it has 6 O at 2.12 to 2.39 Å, where Ta had 6 O at 1.90 to 2.07 Å, and one O atom has moved 1.9 Å off its site, and two O have formed a bond of 1.44 Å.", "The defect's own relaxation in DD-RSH-CAM gained 0.08 eV at +4, 0.39 eV at +3, 0.33 eV at +2, 0.46 eV at +1, 0.12 eV at 0, 0.15 eV at −1 and 0.05 eV at −2. With self-interaction taken out, the study in r²SCAN traps a hole 1.35 eV from the valence-band top, at a charge of −1. Methods can differ by half an eV or more on such a carrier, even on one structure.", "The following capture's numbers are only for information, and aren't settled, since one of its two states isn't counted as stable. At a charge of +2 the defect can capture an electron from the conduction-band bottom, which frees 4.20 eV. The atoms then move, by 6.6 amu^½ Å in mass-weighted distance, and give 3.92 eV to phonons, so the emission peaks at 0.28 eV. Of that relaxation, 0.38 eV is the correction for the cell's size, mostly for the ions' polarisation beyond it. The motion and its forces are only those within the cell. By the forces that set off that motion, the phonons' mean energy is 22 meV, and so the Huang–Rhys factor is 175. That makes the band 0.70 eV wide at half its height in the cold, and 1.09 eV at 300 K. The two states' parabolas cross 0.00 eV up, which is the classical barrier to capture without light. Any error in DD-RSH-CAM's gap passes into these energies. This capture is at the level (+2/+1), 2.34 eV above the valence-band top and 4.20 eV below the conduction-band bottom. That isn't among the levels above, since the state at a charge of +1 misses being stable by 0.18 eV where it comes nearest. In that state, with one unpaired electron and 93% of the atoms' spin on two O, it has 6 O at 2.08 to 2.36 Å, where Ta had 6 O at 1.90 to 2.07 Å, and lies 0.3 Å off the site, and one O atom has moved 1.5 Å off its site, and two O have formed a bond of 1.30 Å.", "The 4f electrons of Gd are held in the core, so any band edge, level or trapping that they would bring is left out.", "The search can miss holes that are trapped on separate anions, and the hybrid was given a further start for them only where its notes say so, on one choice of atoms. So a state with several holes may lie lower than any here, by some tenths of an eV or more, which would move or add levels on the valence band's side.", "At a charge of +3 or +2, some of the holes are in a bond between the host's own O atoms. In DD-RSH-CAM the lowest such bond that we found in the perfect crystal, calculated likewise, has its own level (+2/0) 1.66 eV above the valence-band top. To move two of the defect's holes into one far away would cost 0.91 eV at +3 (by that bond's energy in the first supercell) and 1.39 eV at +2. The perfect crystal wasn't tried with several such bonds, which may attract each other, so a level at which a second one forms may still be the host's."]}, "run_times": ["HSE06 single point, with a search for lower states, in our DFT code, 2 runs (80 atoms): 482 to 823 s each on 8 vCPUs (AMD EPYC).", "HSE06 relaxation, with a search for lower states, in our DFT code, 12 runs (80 atoms): 239 to 2,659 s each on 8 vCPUs (AMD EPYC, Intel Xeon).", "HSE06 band edges of the host in our DFT code (10 atoms): 16 s on 16 vCPUs (AMD EPYC).", "HSE06 relaxation of the host's own cell in our DFT code (10 atoms): 72 s on 8 vCPUs (Intel Xeon).", "HSE06 band edges of the host in our DFT code (10 atoms): 183 s on 8 vCPUs (Intel Xeon).", "DD-RSH-CAM single point, with a search for lower states, in our DFT code, 2 runs (80 atoms): 613 to 2,283 s each on 8 vCPUs (AMD EPYC, Intel Xeon).", "DD-RSH-CAM relaxation, with a search for lower states, in our DFT code, 12 runs (80 atoms): 610 to 4,979 s each on 8 vCPUs (AMD EPYC, Intel Xeon).", "DD-RSH-CAM band edges of the host in our DFT code (10 atoms): 32 s on 16 vCPUs (AMD EPYC).", "DD-RSH-CAM relaxation of the host's own cell in our DFT code (10 atoms): 115 s on 8 vCPUs (AMD EPYC).", "DD-RSH-CAM band edges of the host in our DFT code (10 atoms): 120 s on 8 vCPUs (AMD EPYC).", "HSE06 single point of a reference in our DFT code, 2 runs (1 to 2 atoms): 27 s each on 8 vCPUs (AMD EPYC).", "r²SCAN single point, with a search for lower states, in our DFT code, 4 runs (80 atoms): 47 to 115 s each on 8 vCPUs (AMD EPYC, Intel Xeon).", "r²SCAN single point of a reference in our DFT code, 2 runs (1 to 2 atoms): 4 to 6 s each on 8 vCPUs (AMD EPYC)."]}